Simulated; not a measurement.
{"series": "A molecule breaks one of a surface atom's bonds (the etchant: HF; the surface: amorphous Si₃N₄ with 4.3 NH₂ and 4.3 NH per nm²; the site: 1; the bond: to NH₂; the atom's end groups: (NH₂); the atom's bonds to the solid: 3)", "what_changes": "the proton's relay", "about": "These values are gathered from the members' own records, and the series may have further members that aren't given here. A pair of members is compared in the methods that have both. The methods disagree on it if two put it in opposite orders, each by more than any stated margin, and it's otherwise too close to tell if one is within that margin. Signs are counted likewise. A percentage is null where the mean size is within the margin. Agreement between methods doesn't show that they're right.", "quantities": [{"quantity": "the barrier from the lowest earlier minimum on the surface to the saddle, in eV", "methods_and_checks": ["Plane-wave PAW DFT on slabs in VASP 6.6.1, with no zero-point terms. A learned potential proposed the structures, r²SCAN+rVV10 converged them, and any other method is a single point on those. Where 17 saddles from the same search were set against experiments, mostly for small molecules on silicon and metals, r²SCAN+rVV10's energy from the gas was off by 0.38 eV on average (70% of their mean size), and too low in 16. Against seven measured activation energies of eliminations from silanes, halodisilanes and germanes in the gas, r²SCAN+rVV10 with zero-point terms was off by 0.18 eV on average (8%), and missed our mark on the changes between like reactions (0.28 eV off, or about 100% of their mean size). On those molecules ωB97M-V (7%) and CCSD(T) (5%) met our marks. The highest step of one atom's removal didn't predict the measured activation energies of eight whole etches of Si and SiO₂, and missed our mark. Three of those, all by halogens or their atoms, had a stage for which no path to a stable product was found, and the other five were off by 0.8 eV on average (about 80%). These checks, and any counts of repeated searches, are from calculations in our DFT code, another code. The quickest 26 of 28 steps that were searched afresh in both codes had the same sort of outcome, though in one a search found only a part of the path. Their r²SCAN+rVV10 barriers and other energies differed by a mean 0.018 eV (under 2%), and by at most 0.05 eV but for two reaction energies (0.13 and 0.28 eV), whose searches probably found different products. The other 2 weren't compared. RPBE has no dispersion term, so can put a state that dispersion binds, as it does a large adsorbed molecule, far too high. The methods' agreement is therefore also counted without it."], "members": [{"member": "H₂O", "note": "Only a later part of the step has a saddle."}, {"member": "NH₃", "note": "Its own record lists a doubt. In its adsorbed complex a proton is shared or has passed to a base.", "r²SCAN+rVV10": 1.23, "HSE06-D3(BJ)": 1.35, "rev-vdW-DF2": 1.21, "RPBE": 1.28}, {"member": "a group of the surface", "note": "Its own record lists a doubt.", "r²SCAN+rVV10": 1.2, "HSE06-D3(BJ)": 1.31, "rev-vdW-DF2": 1.15, "RPBE": 1.33}, {"member": "none", "note": "Its own record lists a doubt.", "r²SCAN+rVV10": 1.12, "HSE06-D3(BJ)": 1.14, "rev-vdW-DF2": 1.03, "RPBE": 1.11}], "agreement": {"margin": 0.03, "all methods but RPBE": {"on_each_member's_sign": {"agree": 3, "disagree": 0}, "on_each_pair's_order": {"agree": 2, "disagree": 0, "too_close_to_tell": 1}}, "all methods": {"on_each_member's_sign": {"agree": 3, "disagree": 0}, "on_each_pair's_order": {"agree": 2, "disagree": 1}}, "HSE06-D3(BJ) against r²SCAN+rVV10": {"on_each_member's_sign": {"agree": 3, "disagree": 0}, "on_each_pair's_order": {"agree": 2, "disagree": 0, "too_close_to_tell": 1}, "mean_difference": 0.0833, "mean_absolute_difference_as_percent_of_the_mean_size": 7.0, "mean_absolute_difference_in_changes_between_members_as_percent_of_their_mean_size": 90.9}, "rev-vdW-DF2 against r²SCAN+rVV10": {"on_each_member's_sign": {"agree": 3, "disagree": 0}, "on_each_pair's_order": {"agree": 2, "disagree": 0, "too_close_to_tell": 1}, "mean_difference": -0.0533, "mean_absolute_difference_as_percent_of_the_mean_size": 4.5, "mean_absolute_difference_in_changes_between_members_as_percent_of_their_mean_size": 63.6}, "RPBE against r²SCAN+rVV10": {"on_each_member's_sign": {"agree": 3, "disagree": 0}, "on_each_pair's_order": {"agree": 2, "disagree": 0, "too_close_to_tell": 1}, "mean_difference": 0.0567, "mean_absolute_difference_as_percent_of_the_mean_size": 5.4, "mean_absolute_difference_in_changes_between_members_as_percent_of_their_mean_size": 127.3}}}, {"quantity": "the largest rise on the whole way from the reactants to the products, any desorption included, in eV", "methods_and_checks": ["Plane-wave PAW DFT on slabs in VASP 6.6.1, with no zero-point terms. A learned potential proposed the structures, r²SCAN+rVV10 converged them, and any other method is a single point on those. Where 17 saddles from the same search were set against experiments, mostly for small molecules on silicon and metals, r²SCAN+rVV10's energy from the gas was off by 0.38 eV on average (70% of their mean size), and too low in 16. Against seven measured activation energies of eliminations from silanes, halodisilanes and germanes in the gas, r²SCAN+rVV10 with zero-point terms was off by 0.18 eV on average (8%), and missed our mark on the changes between like reactions (0.28 eV off, or about 100% of their mean size). On those molecules ωB97M-V (7%) and CCSD(T) (5%) met our marks. The highest step of one atom's removal didn't predict the measured activation energies of eight whole etches of Si and SiO₂, and missed our mark. Three of those, all by halogens or their atoms, had a stage for which no path to a stable product was found, and the other five were off by 0.8 eV on average (about 80%). These checks, and any counts of repeated searches, are from calculations in our DFT code, another code. The quickest 26 of 28 steps that were searched afresh in both codes had the same sort of outcome, though in one a search found only a part of the path. Their r²SCAN+rVV10 barriers and other energies differed by a mean 0.018 eV (under 2%), and by at most 0.05 eV but for two reaction energies (0.13 and 0.28 eV), whose searches probably found different products. The other 2 weren't compared. RPBE has no dispersion term, so can put a state that dispersion binds, as it does a large adsorbed molecule, far too high. The methods' agreement is therefore also counted without it."], "members": [{"member": "H₂O", "note": "Only a later part of the step has a saddle."}, {"member": "NH₃", "note": "Its own record lists a doubt. In its adsorbed complex a proton is shared or has passed to a base.", "r²SCAN+rVV10": 1.23, "HSE06-D3(BJ)": 1.35, "rev-vdW-DF2": 1.21, "RPBE": 1.28}, {"member": "a group of the surface", "note": "Its own record lists a doubt.", "r²SCAN+rVV10": 1.2, "HSE06-D3(BJ)": 1.31, "rev-vdW-DF2": 1.15, "RPBE": 1.33}, {"member": "none", "note": "Its own record lists a doubt.", "r²SCAN+rVV10": 1.12, "HSE06-D3(BJ)": 1.14, "rev-vdW-DF2": 1.03, "RPBE": 1.11}], "agreement": {"margin": 0.03, "all methods but RPBE": {"on_each_member's_sign": {"agree": 3, "disagree": 0}, "on_each_pair's_order": {"agree": 2, "disagree": 0, "too_close_to_tell": 1}}, "all methods": {"on_each_member's_sign": {"agree": 3, "disagree": 0}, "on_each_pair's_order": {"agree": 2, "disagree": 1}}, "HSE06-D3(BJ) against r²SCAN+rVV10": {"on_each_member's_sign": {"agree": 3, "disagree": 0}, "on_each_pair's_order": {"agree": 2, "disagree": 0, "too_close_to_tell": 1}, "mean_difference": 0.0833, "mean_absolute_difference_as_percent_of_the_mean_size": 7.0, "mean_absolute_difference_in_changes_between_members_as_percent_of_their_mean_size": 90.9}, "rev-vdW-DF2 against r²SCAN+rVV10": {"on_each_member's_sign": {"agree": 3, "disagree": 0}, "on_each_pair's_order": {"agree": 2, "disagree": 0, "too_close_to_tell": 1}, "mean_difference": -0.0533, "mean_absolute_difference_as_percent_of_the_mean_size": 4.5, "mean_absolute_difference_in_changes_between_members_as_percent_of_their_mean_size": 63.6}, "RPBE against r²SCAN+rVV10": {"on_each_member's_sign": {"agree": 3, "disagree": 0}, "on_each_pair's_order": {"agree": 2, "disagree": 0, "too_close_to_tell": 1}, "mean_difference": 0.0567, "mean_absolute_difference_as_percent_of_the_mean_size": 5.4, "mean_absolute_difference_in_changes_between_members_as_percent_of_their_mean_size": 127.3}}}, {"quantity": "the saddle's energy from the gas, in eV", "methods_and_checks": ["Plane-wave PAW DFT on slabs in VASP 6.6.1, with no zero-point terms. A learned potential proposed the structures, r²SCAN+rVV10 converged them, and any other method is a single point on those. Where 17 saddles from the same search were set against experiments, mostly for small molecules on silicon and metals, r²SCAN+rVV10's energy from the gas was off by 0.38 eV on average (70% of their mean size), and too low in 16. Against seven measured activation energies of eliminations from silanes, halodisilanes and germanes in the gas, r²SCAN+rVV10 with zero-point terms was off by 0.18 eV on average (8%), and missed our mark on the changes between like reactions (0.28 eV off, or about 100% of their mean size). On those molecules ωB97M-V (7%) and CCSD(T) (5%) met our marks. The highest step of one atom's removal didn't predict the measured activation energies of eight whole etches of Si and SiO₂, and missed our mark. Three of those, all by halogens or their atoms, had a stage for which no path to a stable product was found, and the other five were off by 0.8 eV on average (about 80%). These checks, and any counts of repeated searches, are from calculations in our DFT code, another code. The quickest 26 of 28 steps that were searched afresh in both codes had the same sort of outcome, though in one a search found only a part of the path. Their r²SCAN+rVV10 barriers and other energies differed by a mean 0.018 eV (under 2%), and by at most 0.05 eV but for two reaction energies (0.13 and 0.28 eV), whose searches probably found different products. The other 2 weren't compared. RPBE has no dispersion term, so can put a state that dispersion binds, as it does a large adsorbed molecule, far too high. The methods' agreement is therefore also counted without it."], "members": [{"member": "H₂O", "note": "Only a later part of the step has a saddle."}, {"member": "NH₃", "note": "Its own record lists a doubt. In its adsorbed complex a proton is shared or has passed to a base.", "r²SCAN+rVV10": -0.41, "HSE06-D3(BJ)": -0.25, "rev-vdW-DF2": -0.4, "RPBE": 0.37}, {"member": "a group of the surface", "note": "Its own record lists a doubt.", "r²SCAN+rVV10": 0.18, "HSE06-D3(BJ)": 0.37, "rev-vdW-DF2": 0.17, "RPBE": 0.69}, {"member": "none", "note": "Its own record lists a doubt.", "r²SCAN+rVV10": 0.11, "HSE06-D3(BJ)": 0.21, "rev-vdW-DF2": 0.05, "RPBE": 0.47}], "agreement": {"margin": 0.03, "all methods but RPBE": {"on_each_member's_sign": {"agree": 3, "disagree": 0}, "on_each_pair's_order": {"agree": 3, "disagree": 0}}, "all methods": {"on_each_member's_sign": {"agree": 2, "disagree": 1}, "on_each_pair's_order": {"agree": 3, "disagree": 0}}, "HSE06-D3(BJ) against r²SCAN+rVV10": {"on_each_member's_sign": {"agree": 3, "disagree": 0}, "on_each_pair's_order": {"agree": 3, "disagree": 0}, "mean_difference": 0.15, "mean_absolute_difference_as_percent_of_the_mean_size": 64.3, "mean_absolute_difference_in_changes_between_members_as_percent_of_their_mean_size": 15.3}, "rev-vdW-DF2 against r²SCAN+rVV10": {"on_each_member's_sign": {"agree": 3, "disagree": 0}, "on_each_pair's_order": {"agree": 3, "disagree": 0}, "mean_difference": -0.02, "mean_absolute_difference_as_percent_of_the_mean_size": 11.4, "mean_absolute_difference_in_changes_between_members_as_percent_of_their_mean_size": 11.9}, "RPBE against r²SCAN+rVV10": {"on_each_member's_sign": {"agree": 2, "disagree": 1}, "on_each_pair's_order": {"agree": 3, "disagree": 0}, "mean_difference": 0.55, "mean_absolute_difference_as_percent_of_the_mean_size": 235.7, "mean_absolute_difference_in_changes_between_members_as_percent_of_their_mean_size": 71.2}}}, {"quantity": "the adsorption energy, in eV", "methods_and_checks": ["Plane-wave PAW DFT on slabs in VASP 6.6.1, with no zero-point terms. A learned potential proposed the structures, r²SCAN+rVV10 converged them, and any other method is a single point on those. Where 17 saddles from the same search were set against experiments, mostly for small molecules on silicon and metals, r²SCAN+rVV10's energy from the gas was off by 0.38 eV on average (70% of their mean size), and too low in 16. Against seven measured activation energies of eliminations from silanes, halodisilanes and germanes in the gas, r²SCAN+rVV10 with zero-point terms was off by 0.18 eV on average (8%), and missed our mark on the changes between like reactions (0.28 eV off, or about 100% of their mean size). On those molecules ωB97M-V (7%) and CCSD(T) (5%) met our marks. The highest step of one atom's removal didn't predict the measured activation energies of eight whole etches of Si and SiO₂, and missed our mark. Three of those, all by halogens or their atoms, had a stage for which no path to a stable product was found, and the other five were off by 0.8 eV on average (about 80%). These checks, and any counts of repeated searches, are from calculations in our DFT code, another code. The quickest 26 of 28 steps that were searched afresh in both codes had the same sort of outcome, though in one a search found only a part of the path. Their r²SCAN+rVV10 barriers and other energies differed by a mean 0.018 eV (under 2%), and by at most 0.05 eV but for two reaction energies (0.13 and 0.28 eV), whose searches probably found different products. The other 2 weren't compared. RPBE has no dispersion term, so can put a state that dispersion binds, as it does a large adsorbed molecule, far too high. The methods' agreement is therefore also counted without it."], "members": [{"member": "H₂O", "note": "Its own record lists a doubt. Its path starts with one bond already parted, for which no saddle was located.", "r²SCAN+rVV10": -1.74, "HSE06-D3(BJ)": -1.69, "rev-vdW-DF2": -1.68, "RPBE": -1.02}, {"member": "NH₃", "note": "Its own record lists a doubt. In its adsorbed complex a proton is shared or has passed to a base.", "r²SCAN+rVV10": -1.64, "HSE06-D3(BJ)": -1.6, "rev-vdW-DF2": -1.61, "RPBE": -0.92}, {"member": "a group of the surface", "note": "Its own record lists a doubt.", "r²SCAN+rVV10": -1.01, "HSE06-D3(BJ)": -0.94, "rev-vdW-DF2": -0.97, "RPBE": -0.64}, {"member": "none", "note": "Its own record lists a doubt.", "r²SCAN+rVV10": -1.01, "HSE06-D3(BJ)": -0.94, "rev-vdW-DF2": -0.97, "RPBE": -0.64}], "agreement": {"margin": 0.03, "all methods but RPBE": {"on_each_member's_sign": {"agree": 4, "disagree": 0}, "on_each_pair's_order": {"agree": 5, "disagree": 0, "too_close_to_tell": 1}}, "all methods": {"on_each_member's_sign": {"agree": 4, "disagree": 0}, "on_each_pair's_order": {"agree": 5, "disagree": 0, "too_close_to_tell": 1}}, "HSE06-D3(BJ) against r²SCAN+rVV10": {"on_each_member's_sign": {"agree": 4, "disagree": 0}, "on_each_pair's_order": {"agree": 5, "disagree": 0, "too_close_to_tell": 1}, "mean_difference": 0.0575, "mean_absolute_difference_as_percent_of_the_mean_size": 4.3, "mean_absolute_difference_in_changes_between_members_as_percent_of_their_mean_size": 3.9}, "rev-vdW-DF2 against r²SCAN+rVV10": {"on_each_member's_sign": {"agree": 4, "disagree": 0}, "on_each_pair's_order": {"agree": 5, "disagree": 0, "too_close_to_tell": 1}, "mean_difference": 0.0425, "mean_absolute_difference_as_percent_of_the_mean_size": 3.1, "mean_absolute_difference_in_changes_between_members_as_percent_of_their_mean_size": 3.2}, "RPBE against r²SCAN+rVV10": {"on_each_member's_sign": {"agree": 4, "disagree": 0}, "on_each_pair's_order": {"agree": 5, "disagree": 0, "too_close_to_tell": 1}, "mean_difference": 0.545, "mean_absolute_difference_as_percent_of_the_mean_size": 40.4, "mean_absolute_difference_in_changes_between_members_as_percent_of_their_mean_size": 49.6}}}, {"quantity": "the reaction energy, in eV", "methods_and_checks": ["Plane-wave PAW DFT on slabs in VASP 6.6.1, with no zero-point terms. A learned potential proposed the structures, r²SCAN+rVV10 converged them, and any other method is a single point on those. Where 17 saddles from the same search were set against experiments, mostly for small molecules on silicon and metals, r²SCAN+rVV10's energy from the gas was off by 0.38 eV on average (70% of their mean size), and too low in 16. Against seven measured activation energies of eliminations from silanes, halodisilanes and germanes in the gas, r²SCAN+rVV10 with zero-point terms was off by 0.18 eV on average (8%), and missed our mark on the changes between like reactions (0.28 eV off, or about 100% of their mean size). On those molecules ωB97M-V (7%) and CCSD(T) (5%) met our marks. The highest step of one atom's removal didn't predict the measured activation energies of eight whole etches of Si and SiO₂, and missed our mark. Three of those, all by halogens or their atoms, had a stage for which no path to a stable product was found, and the other five were off by 0.8 eV on average (about 80%). These checks, and any counts of repeated searches, are from calculations in our DFT code, another code. The quickest 26 of 28 steps that were searched afresh in both codes had the same sort of outcome, though in one a search found only a part of the path. Their r²SCAN+rVV10 barriers and other energies differed by a mean 0.018 eV (under 2%), and by at most 0.05 eV but for two reaction energies (0.13 and 0.28 eV), whose searches probably found different products. The other 2 weren't compared. RPBE has no dispersion term, so can put a state that dispersion binds, as it does a large adsorbed molecule, far too high. The methods' agreement is therefore also counted without it. A relay comes back unchanged, so it can't change this energy. Any differences here only show which forms of the surface and the product each case's search found."], "members": [{"member": "H₂O", "note": "Its own record lists a doubt.", "r²SCAN+rVV10": -1.07, "HSE06-D3(BJ)": -0.96, "rev-vdW-DF2": -1.0, "RPBE": -1.16}, {"member": "NH₃", "note": "Its own record lists a doubt. In its adsorbed complex a proton is shared or has passed to a base.", "r²SCAN+rVV10": -1.07, "HSE06-D3(BJ)": -0.97, "rev-vdW-DF2": -1.0, "RPBE": -1.15}, {"member": "a group of the surface", "note": "Its own record lists a doubt.", "r²SCAN+rVV10": -1.08, "HSE06-D3(BJ)": -0.97, "rev-vdW-DF2": -0.99, "RPBE": -1.11}, {"member": "none", "note": "Its own record lists a doubt.", "r²SCAN+rVV10": -1.07, "HSE06-D3(BJ)": -0.96, "rev-vdW-DF2": -1.0, "RPBE": -1.15}], "agreement": {"margin": 0.03, "all methods but RPBE": {"on_each_member's_sign": {"agree": 4, "disagree": 0}, "on_each_pair's_order": {"agree": 0, "disagree": 0, "too_close_to_tell": 6}}, "all methods": {"on_each_member's_sign": {"agree": 4, "disagree": 0}, "on_each_pair's_order": {"agree": 0, "disagree": 0, "too_close_to_tell": 6}}, "HSE06-D3(BJ) against r²SCAN+rVV10": {"on_each_member's_sign": {"agree": 4, "disagree": 0}, "on_each_pair's_order": {"agree": 0, "disagree": 0, "too_close_to_tell": 6}, "mean_difference": 0.108, "mean_absolute_difference_as_percent_of_the_mean_size": 10.0, "mean_absolute_difference_in_changes_between_members_as_percent_of_their_mean_size": null}, "rev-vdW-DF2 against r²SCAN+rVV10": {"on_each_member's_sign": {"agree": 4, "disagree": 0}, "on_each_pair's_order": {"agree": 0, "disagree": 0, "too_close_to_tell": 6}, "mean_difference": 0.075, "mean_absolute_difference_as_percent_of_the_mean_size": 7.0, "mean_absolute_difference_in_changes_between_members_as_percent_of_their_mean_size": null}, "RPBE against r²SCAN+rVV10": {"on_each_member's_sign": {"agree": 4, "disagree": 0}, "on_each_pair's_order": {"agree": 0, "disagree": 0, "too_close_to_tell": 6}, "mean_difference": -0.07, "mean_absolute_difference_as_percent_of_the_mean_size": 6.5, "mean_absolute_difference_in_changes_between_members_as_percent_of_their_mean_size": null}}}]}